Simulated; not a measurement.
{"formula": "K4TlCl5", "space_group": "I4/m", "property": "refractive index and optical absorption", "method": {"name": "r²SCAN+rVV10 by independent particles, moved to HSE06's gap, without excitons, local fields, phonons or spin–orbit coupling", "program": "dft", "known_error": "In our tests on 54 crystals with direct gaps over 1.2 eV, it missed the refractive index measured below the gap by 3% on average, while Abbe numbers were about a quarter too high, and absorption near the edge was often only half the measured."}, "notes": ["If p, d or f levels of Tl form a band edge, spin–orbit coupling mixes them, which can shrink the spread between polarisations.", "The onsets share the error of HSE06's gap. In our tests on ten halides of Tl or Pb, HSE06 without spin–orbit coupling missed the measured gap by 0.3 eV on average, either way.", "In our tests on five halides of Tl or Pb, HSE06's gap with the coupling was 0.4 to 1.0 eV narrower than the measured one.", "Coordinates of k are in the reciprocal axes of the conventional cell.", "The remaining notes are on the crystal's structure and ground state.", "Without spin–orbit coupling, the gap in r²SCAN+rVV10 of a halide of Tl or Pb is typically about 10% too narrow.", "With spin–orbit coupling a gap in r²SCAN+rVV10 is usually too narrow, so it needn't be nearer the real one than the gap without."], "caution": "Some of these results are doubtful; see the notes after them.", "values": {"refractive_index_at_long_wavelengths": 1.67, "electronic_permittivity": 2.8, "refractive_index_at_589_nm": 1.7, "refractive_index_at_589_nm_by_polarisation": {"across c": 1.69, "along c": 1.72}, "birefringence_at_long_wavelengths": 0.022, "birefringence_at_589_nm": 0.029, "abbe_number": 30, "onset_of_direct_absorption_at_1_per_μm_eV": 5.0, "onset_above_band_gap_eV": 0.02, "onset_of_direct_absorption_at_10_per_μm_eV": 5.0, "direct_absorption_at_589_nm_per_μm": 0, "efficiency_of_an_ideal_solar_cell_0.5_μm_thick_by_direct_absorption_percent": 0.0}, "structure": {"cell": {"a": 9.902, "c": 6.263}, "sites": [["K", "8h", 0.2003, 0.3973, 0], ["Tl", "2a", 0, 0, 0], ["Cl", "2b", 0, 0, 0.5], ["Cl", "8h", 0.1018, 0.6945, 0]], "relaxed_in": "r²SCAN+rVV10", "starting_structure": "a calculated one from the Alexandria database"}, "ground_state": {"method": "r²SCAN+rVV10", "program": "dft", "energy_above_hull_meV_per_atom": 7, "magnetic_order": "none"}, "notes_on_the_results": {"notes": ["Every transition is moved up by 0.54 eV, which makes the least direct gap 5.00 eV, as in HSE06. That is also its band gap, to within 0.02 eV.", "The transition across r²SCAN+rVV10's least direct gap, at the zone-boundary point k = (0.5, 0, 0.5), is allowed: its Kane energy 2|p|²/m is 4.10 eV, as a mean over polarisations (0.10 across c and 12 along c).", "Some polarisation reaches 1 per μm at 5.00 eV, and at 5.35 eV all of them do, a spread of 0.35 eV. By axis, it is first reached at 5.35 eV across c and 5.00 eV along c.", "Up to 12 eV, the mean ε₂, smoothed by 0.1 eV, has peaks of 1.6 at 6.1 eV, 4.1 at 7.0 eV, 3.2 at 9.1 eV and 3.6 at 10.0 eV.", "Spin–orbit coupling, which is left out, narrows the least direct gap by 0.52 eV, and may move the onsets by as much."]}, "run_times": {"this_property": ["HSE06 single point with band energies (10 atoms, 3×3×3 k-mesh, bands at 4 k-points): 17 s on 16 vCPUs (Intel Xeon).", "r²SCAN+rVV10 single point with independent-particle optics (10 atoms, 48 k-points, 12-point k-mesh for the optics, 96 bands, k·p interpolation between the k-points): 50 s on 4 vCPUs (Intel Xeon).", "r²SCAN+rVV10 single point with independent-particle optics (10 atoms, 48 k-points, 1 k-point for the optics, 27 empty bands): 30 s on 4 vCPUs (Intel Xeon).", "Together these used 9.9 vCPU-minutes."]}}